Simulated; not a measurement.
{"fragment": "CH2NC", "formula": "C2H2N", "face": "Ir(111)", "about": "Part of a network of reactions for the thermal atomic layer deposition of Ir on itself. The slab was cut from the crystal at rev-vdW-DF2's lattice (a = 3.859 Å), and is 11.1 Å thick, with its lowest 67% of atoms held. In rev-vdW-DF2's tests of this slab with Cl, CO and an adatom, a finer k-mesh than the energies' moved an energy of adsorption by up to 0.02 eV (1.0%), a wider cell (where the site was the same) by 0.05 eV (2.3%), and more held layers by 0.06 eV (2.9%), where the percentages are of those energies' mean size.", "method": "Plane-wave PAW DFT. rev-vdW-DF2 made the structures and vibrations, from starts that learned potentials proposed, and r²SCAN+rVV10, optB88-vdW and RPBE are single points on those structures. optB88-vdW is close kin to rev-vdW-DF2, so their agreement shows little, and RPBE has no dispersion, so it binds large fragments too weakly. A star marks what is adsorbed. Each fragment is alone in its cell on a clean face, where a film that grows is crowded and rough. Energies are electronic, with no zero-point energy unless they say so. The slab is Ir96, with its lowest 64 atoms held, in a cell of 1.03 nm² by 30 Å, with a dipole correction. Its k-mesh is 2×2 shifted for structures and 3×3 shifted for energies, which are extrapolated from a Gaussian smearing of 0.2 eV. Each energy had a search for lower electronic states. rev-vdW-DF2's also tested for a magnet, and the other methods have spin only where it found one. Free molecules and solids were relaxed in rev-vdW-DF2 too, in cells and meshes of their own, and each method has one cutoff for them and the slab. Atoms count as bonded within 1.22 times the sum of their covalent radii plus 0.1 Å, and hollows of different stacking aren't told apart. Wavenumbers are with the slab held still, so by the reduced mass the stretch of a bond to one of its atoms is too low, by up to about half where that atom is much the lighter.", "search": "The learned potential PET-MAD relaxed 112 starts, which were made by docking it at random sites. It then tried 64 changes to the lowest. Another learned potential relaxed 144 more starts. DFT relaxed 5 of the proposed structures.", "known_errors": ["Against 9 binding energies of H, O and small molecules on Ru, Rh and Ir, derived from measurements, the mean absolute error was 0.33 eV (29% of the mean size) in rev-vdW-DF2, 0.49 (43%) in r²SCAN+rVV10, 0.33 (29%) in optB88-vdW and 0.29 (25%) in RPBE. In rev-vdW-DF2, all of them were too strong. RPBE's error is mostly that of NH₃ and two alkanes, which it binds too weakly or not at all. In rev-vdW-DF2, 7 differences between them of over 0.2 eV (0.61 on average) were 25% off, and 100% had the right sign. So rev-vdW-DF2 missed our pass mark (0.2 eV and 25%, with differences under 50% off and 85% right in sign). Trends between faces are barely tested. No measured case had a halogen, a precursor or a large ligand, or was on Mo or a compound.", "A random 75 early fragments were searched again, about three times as hard and from another seed. In rev-vdW-DF2 that found a state over 0.1 eV lower (3% of a mean formation energy) in 6 of them, by at most 0.8 eV. The larger ones among them had had about 50 to 65 starts on PET-MAD, where later ones have 112."], "first_starts_that_became_something_else_on_PET-MAD": {"CCH2N*": 1}, "formation_energy_eV": {"reaction": "2 CH4(g) + NH3(g) → CH2NC* + 4.5 H2(g)", "rev-vdW-DF2": 2.72, "r²SCAN+rVV10": 3.05, "optB88-vdW": 2.71, "RPBE": 3.55, "range": "0.84 eV, 28% of their mean size (0.34 eV without RPBE)", "signs": "agree"}, "in_rev-vdW-DF2": {"bonded": "C to 3 Ir", "bonds_to_the_slab_Å": {"C1–Ir(s)": [2.04, 2.04, 2.07]}, "own_bonds_Å": {"C1–N2": 1.34, "N2–C3": 1.28, "C3–H4": 1.09, "C3–H5": 1.1}, "bader_charge_e": -0.23, "bader_charges_e": {"C1": 0.15, "N2": -1.18, "C3": 0.67, "H4": 0.06, "H5": 0.06}, "work_function_eV": {"clean": 5.75, "with_it": 5.16}, "d_band_centre_of_the_bonded_atoms_when_clean_eV": -2.13, "largest_move_of_a_slab_atom_Å": 0.09, "wavenumbers_cm-1": "64 103 181 258 352 388 508 692 989 1138 1151 1448 1595 2946 3089", "poses_and_their_eV_above_it_on_the_structures_mesh": [["C to 3 Ir", 0.0], ["C to 3 Ir; N to 1 Ir; C to 1 Ir", 0.1], ["C to 3 Ir; N to 1 Ir; C to 1 Ir", 0.15], ["C to 1 Ir (×2)", 0.49]], "structure_Å": "C1 0.00 0.00 1.33; N2 -0.10 0.06 2.67; C3 0.74 -0.43 3.51; H4 0.53 -0.31 4.58; H5 1.65 -0.96 3.20; Ir(s) -1.39 -0.81 0.08; Ir(s) 1.43 -0.82 0.07; Ir(s) 0.01 1.61 0.08"}, "run_times": ["a search for a fragment's poses with the learned potential PET-MAD (101 atoms): 350 s on 16 vCPUs (AMD EPYC).", "relaxations with a learned potential, and not DFT (101 atoms): 15 s on one shared H100.", "rev-vdW-DF2 relaxation of a slab, 6 runs (96 to 101 atoms): 58 to 288 s each on 16 vCPUs (AMD EPYC).", "rev-vdW-DF2 single point on a slab, with a search for lower electronic states, 4 runs (96 to 101 atoms): 37 to 510 s each on 16 vCPUs (AMD EPYC).", "r²SCAN+rVV10 single point on a slab, with a search for lower electronic states, 2 runs (96 to 101 atoms): 270 to 276 s each on 16 vCPUs (AMD EPYC).", "optB88-vdW single point on a slab, with a search for lower electronic states, 2 runs (96 to 101 atoms): 70 to 134 s each on 16 vCPUs (AMD EPYC, Intel Xeon).", "RPBE single point on a slab, with a search for lower electronic states, 2 runs (96 to 101 atoms): 52 to 66 s each on 16 vCPUs (AMD EPYC).", "rev-vdW-DF2 force constants of an adsorbate by finite differences in the DFT code (101 atoms): 1,933 s on 16 vCPUs (Intel Xeon)."]}